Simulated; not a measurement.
{"property": "capture of carriers at a defect's level", "host": "monoclinic HfO₂", "formula": "HfO2", "space_group": "P2_1/c", "defect": "Ti on a site of Hf next to Y on a site of Hf", "symbol": "Ti_Hf–Y_Hf", "level": "(+1/0)", "series": ["Capture at the levels of Ti_Hf–Y_Hf in monoclinic HfO₂", "Capture at the (+1/0) level of Ti_Hf in monoclinic HfO₂, alone and with a neighbouring defect", "Capture at the (+1/0) level of Y_Hf in monoclinic HfO₂, alone and with a neighbouring defect"], "method": "Every value is calculated by DFT, and not measured, in our plane-wave PAW DFT code. Each is under its method's name: the screened hybrid HSE06; DD-r²SCAN, which is r²SCAN with a share of 1/ε∞ = 0.22 of unscreened exact exchange; the middle-range hybrid HISS; or plain r²SCAN, whose gap is too narrow. The cell has 144 sites, on r²SCAN's lattice, with one mean-value k-point and smooth cutoffs centred on 510 eV (HSE06 and HISS) and 540 eV (DD-r²SCAN and r²SCAN). Each charge's start came from a search of many sites, shapes and spins in r²SCAN and HSE06, on an earlier build. HSE06 relaxed those starts. To find two states that a downhill path joins, one charge's structure is then given the other charge and relaxed. Each method relaxed both states at those spins, and followed each along the line through the minima, with closed shells kept unpolarised. Lower electronic states were searched for at both minima's structures, and not at the other points. The points take a looser SCF tolerance than the default, which moved a test's energy by under 0.2 meV. Where the carrier leaves its orbital on the defect, the difference of the two curves is extended as a straight line. Levels have Kumagai and Oba's correction (Phys. Rev. B 89, 195205), and count from that method's own band edges. The ions beyond the cell are added, as a second vibration that a point charge displaces, to the relaxation energies, Huang–Rhys factors, light, barriers and cross-sections. Cross-sections follow Alkauskas, Yan and Van de Walle (Phys. Rev. B 90, 075202), on each method's anharmonic curves. All take HSE06's electron–phonon coupling with the bands within 26 meV of the edge, uncorrected for the cell's charge, and a point charge's Sommerfeld factor at HSE06's harmonic mean mass. That analysis is by our own code. There is no spin–orbit coupling, dispersion term, vibrational entropy or narrowing of the gap by vibrations.", "lab_check": {"result": "This kind missed most of the marks that were set before it was compared with measurements. Only its levels passed. The figures are HSE06's, mostly for Si, Ge and GaN, and no gate oxide or silicon nitride was checked.", "levels": "Passed in HSE06 and DD-r²SCAN, and missed in the other two. 55 of 57 were found, and missed by 0.13 eV on average (10% of the gap), and by up to 0.67. DD-r²SCAN's missed by 0.13, HISS's by 0.18 and r²SCAN's by 0.28. Differences within a host missed by 0.14 eV, which is 90% of their mean size, though those over 0.2 eV had the right sign in 93% of pairs. The only three in oxides (Ga₂O₃ and ZnO) were all about 0.4 eV too shallow (34 to 71% of their depth). HSE06's gaps of GaN and AlN are 8% too narrow, and the other hybrids' 5 to 16% too wide. Oxides' gaps may be further off.", "relaxation_energies": "Missed. 20 were too large by 0.17 eV on average (53% of the measured mean), as an offset and not a factor, and the other hybrids' were larger still. In GaN about 0.07 eV of that comes from how the measured ones are defined. Changes within a host were good to 28%, and those over 0.1 eV had the right sign in 96% of pairs. Ten phonon energies were 37% too low, largely as they leave out the ions beyond the cell.", "light": "Missed. All 16 energies were too low, by 0.45 eV on average (17%; DD-r²SCAN's missed by 12% and HISS's by 11%) and by up to 1.3 in ZnO, though changes over 0.2 eV within a host all had the right sign. Ten widths in GaN were within 11% on average, but their order was unreliable.", "cross_sections": "Missed badly. 30 of 44 got a value. The 16 that release under three times their relaxation energy were off by a median factor of 10, and by up to 10⁵. The other 14 were off by a median factor of about 6,000, and by up to 10¹⁰ or more, nearly all too low, as were all 7 at attractive centres.", "barriers": "Missed. The cross-sections' own had a value for only 11, which missed by 0.02 eV on average, or as much as their size. Of the 16 classical barriers on the curves, 8 were under 0.1 eV, and the rest were 0.12 to 2.3 eV. So a high barrier or a small cross-section here doesn't show that the real capture is slow."}, "known_error": "A random sample, of 69 levels of 25 defects, was repeated in HSE06 in a cell about twice as large, at one k-point. In gaps over 2 eV the levels moved by 0.3% of the gap on average, the relaxation energies by 1.5% of their mean and the barriers by 5% of theirs. In narrower gaps those were 1.3%, 7% and 27%, the last mostly in a few cases. Cross-sections typically moved under twofold, but at worst by over 10⁵ (in Ge). By the later, fuller set of those repeats, about one in nine distances between the minima, and one in seven Huang–Rhys factors, moved by 10% or more. Searching 26 crossings in all coordinates changed their barriers by about 20% of their mean, and lowered 5 by over 0.1 eV. In a small cell, VASP's HSE06 repeated 172 sums of the two relaxation energies to 0.3% of their mean in the wider gaps, and to 0.5% in the narrower. In one more it ended in another electronic state, and was 55% higher. A barrier that rests on an extended curve is rough. Searching 61 defects again, with three times the random moves, found a lower state at 7 of their 183 stable charges (4%).", "definitions": "Q is the mass-weighted distance along the straight line from the higher charge's minimum (x = 0) to the lower's (x = 1). A charge's relaxation energy is its energy at the other's structure above its own minimum. Its phonon energy is from the cell's curvature along Q about that minimum, and its Huang–Rhys factor counts the phonons in its relaxation. A barrier on the curves is the least classical energy at which the two states meet, with the carrier at its band's edge. Tunnelling or a crossing off the line can make a real activation energy far lower, and a repulsive centre's field adds to it. Marcus's is (released − λ)²/4λ, for the mean relaxation energy λ, where the two are within twofold. A capture is inverted if it releases more than the final charge's relaxation energy. Light's energies are vertical ones, between the level and that band's edge. They're given where they lie in the gap and both charges keep the carrier on the defect, and don't show that it glows. A width is at half height, for a Gaussian. It takes one vibration along the line for all those in the cell, and so is narrower than they would give wherever soft and stiff ones both take part. A cross-section is for direct capture by many phonons alone, into one final structure, and is the coefficient over √(3kT/m), with the density-of-states mass. It leaves out capture through excited or hydrogen-like states, other vibrations, Auger capture and light, so a real one can be far larger. The carrier is taken to be in its band, though many oxides trap holes by themselves. A host's atom between the sites, with an empty site beside it, has sometimes just swung aside by about 1 Å, with its bonds whole. A small v is a vacancy.", "notes_with_values_in_HSE06_unless_they_name_another_method": ["In this host HSE06 traps a hole with no defect, about 0.11 eV from its band's edge. So a defect binds one only by as much as its level is deeper than that.", "Some of these results are doubtful; see the notes after them."], "band_gap_eV": {"HSE06": 5.72, "DD-r²SCAN": 6.58, "HISS": 6.58, "r²SCAN": 4.59}, "level_above_valence_band_eV": {"HSE06": 0.28, "DD-r²SCAN": 0.75, "HISS": 0.78}, "distance_between_the_minima_u½Å": {"HSE06": 3.09, "DD-r²SCAN": 3.2, "HISS": 3.29}, "longest_move_of_an_atom_Å": {"HSE06": 0.19, "DD-r²SCAN": 0.15, "HISS": 0.16}, "part_of_each_relaxation_energy_from_ions_beyond_the_cell_eV": 0.28, "states": [{"charge": 1, "net_spin_μB": 2, "structure_in_HSE06": "One Ti lies on a 7-fold site of Hf, with 6 O at 1.83 to 2.17 Å. One Y lies on a 7-fold site of Hf, with 7 O at 2.19 to 2.44 Å. Those two atoms are 3.84 Å apart.", "relaxation_is_a_rough_one_from_an_extended_curve_in": "HSE06, DD-r²SCAN and HISS", "relaxation_energy_eV": {"HSE06": 1.01, "DD-r²SCAN": 1.05, "HISS": 1.31}, "phonon_energy_meV": {"HSE06": 27, "DD-r²SCAN": 28, "HISS": 29}, "Huang_Rhys_factor": {"HSE06": 31.0, "DD-r²SCAN": 31.0, "HISS": 39.0}}, {"charge": 0, "net_spin_μB": 1, "structure_in_HSE06": "One Ti lies on a 7-fold site of Hf, with 6 O at 1.84 to 2.15 Å. One Y lies on a 7-fold site of Hf, with 7 O at 2.14 to 2.45 Å. Those two atoms are 3.86 Å apart.", "relaxation_energy_eV": {"HSE06": 1.28, "DD-r²SCAN": 1.35, "HISS": 1.44}, "phonon_energy_meV": {"HSE06": 30, "DD-r²SCAN": 30, "HISS": 31}, "Huang_Rhys_factor": {"HSE06": 37.0, "DD-r²SCAN": 39.0, "HISS": 41.0}}], "electron_capture": {"reaction": "Ti_Hf–Y_Hf(+1) + e⁻ → Ti_Hf–Y_Hf(0)", "centre": "attractive", "energy_released_eV": {"HSE06": 5.44, "DD-r²SCAN": 5.83, "HISS": 5.8}, "barrier_rests_on_an_extended_curve_in": "HSE06, DD-r²SCAN and HISS", "barrier_on_the_curves_eV": {"HSE06": "over 2.5", "DD-r²SCAN": "over 2.5", "HISS": "over 2.5"}, "Marcus's_barrier_eV": {"HSE06": "over 2.5", "DD-r²SCAN": "over 2.5", "HISS": "over 2.5"}, "emitted_light_eV": {"HSE06": 4.16, "DD-r²SCAN": 4.48, "HISS": 4.36}, "its_width_at_0_K_eV": {"HSE06": 0.55, "DD-r²SCAN": 0.56, "HISS": 0.56}, "doubts_on_the_cross_section": "In HSE06 the capture releases over three times its relaxation energy, where one vibration gives far too little, and other routes usually take over. The coupling along the line is very weak, as it is where symmetry forbids it, so other vibrations, or a band just past the edge, may carry the capture. An attractive centre often captures much faster through its hydrogen-like states.", "direct_multiphonon_cross_section_at_300_K_cm²": {"HSE06": "under 1e-24", "DD-r²SCAN": "under 1e-24", "HISS": "under 1e-24"}, "in_HSE06": {"coupling_eV_per_u½Å": 0.0038, "coupling_taken_at": "Ti_Hf–Y_Hf(+1)", "Sommerfeld_factor_at_300_K": 10.0}}, "hole_capture": {"reaction": "Ti_Hf–Y_Hf(0) + h⁺ → Ti_Hf–Y_Hf(+1)", "centre": "neutral", "energy_released_eV": {"HSE06": 0.28, "DD-r²SCAN": 0.75, "HISS": 0.78}, "barrier_rests_on_an_extended_curve_in": "HSE06, DD-r²SCAN and HISS", "barrier_on_the_curves_eV": {"DD-r²SCAN": 0.03, "HISS": 0.06}, "Marcus's_barrier_eV": {"HSE06": 0.16, "DD-r²SCAN": 0.04, "HISS": 0.07}, "absorbed_light_that_frees_the_carrier_eV": {"HSE06": 1.56, "DD-r²SCAN": 2.1, "HISS": 2.21}, "doubts_on_the_cross_section": "A value over 1.4e-14 cm² passes what s-wave scattering allows at 300 K, so it only shows that the capture is very fast.", "direct_multiphonon_cross_section_at_300_K_cm²": {"HSE06": 4.9e-16, "DD-r²SCAN": 5.6e-14, "HISS": 1.3e-14}, "its_range_among_the_hybrids_in_decades": 2.1, "in_HSE06": {"coupling_eV_per_u½Å": 0.059, "coupling_taken_at": "Ti_Hf–Y_Hf(+1)", "Sommerfeld_factor_at_300_K": 1.0, "coefficient_at_300_K_cm³_per_s": 3.3e-09, "cross_section_cm²": {"150 K": 5.4e-17, "450 K": 1.4e-15}, "its_activation_energy_near_300_K_eV": 0.08}}, "agreement_between_methods": {"the_level_lies": {"in the gap's lower half": "HSE06, DD-r²SCAN and HISS"}, "the_lower_barrier_on_the_curves_is": {"the hole's": "HSE06, DD-r²SCAN and HISS"}, "the_electron's_capture_is": {"inverted": "HSE06, DD-r²SCAN and HISS"}, "the_hole's_capture_is": {"not inverted": "HSE06, DD-r²SCAN and HISS"}, "range_of_λ_among_the_hybrids_as_percent_of_its_mean": 19}, "atoms_in_HSE06": {"orbital_that_takes_the_carrier": "By Löwdin's projections at x = 0.5 and one k-point, which can make like atoms differ, it has 52% on O9 (mostly p), 13% on O13 (mostly p) and 6% on O14 (mostly p), and 8% on the half of the atoms that is furthest from the defect.", "columns": "atom | place at x = 0, in Å from the defect's middle | move to x = 1, in Å | moments at x = 0 and 1, in μB | Bader charges likewise", "nearest_atoms": ["Ti1 | 1.38 -1.29 -0.32 | 0.02 0.00 0.00 | -0.01 -0.01 | 2.44 2.43", "Y1 | -1.38 1.29 0.32 | 0.05 0.07 -0.02 | 0.02 0.01 | 2.28 2.27", "O1 | -0.19 -2.23 -0.42 | 0.01 0.00 0.00 | 0.01 0.01 | -1.27 -1.27", "O2 | 0.73 0.14 0.68 | 0.03 0.00 0.01 | 0.21 0.24 | -1.20 -1.18", "O3 | 0.73 -0.53 -1.98 | 0.00 0.00 0.00 | 0.00 0.00 | -1.31 -1.32", "O4 | 2.15 -2.44 1.23 | 0.00 -0.01 0.00 | 0.02 0.02 | -1.38 -1.38", "O5 | 2.54 -2.69 -1.33 | 0.00 -0.01 0.00 | 0.00 0.00 | -1.39 -1.39", "O6 | 3.01 -0.07 -1.05 | 0.00 -0.01 0.00 | 0.01 0.01 | -1.39 -1.40", "O7 | -2.11 -0.15 -1.17 | 0.02 0.02 0.00 | 0.00 0.00 | -1.41 -1.42", "O8 | -0.55 2.16 2.17 | -0.04 -0.07 0.09 | 0.03 0.00 | -1.36 -1.37", "O9 | -0.05 2.88 -0.53 | -0.12 0.12 0.08 | 0.71 0.00 | -0.89 -1.37", "O10 | -2.54 -0.19 1.55 | 0.01 0.01 -0.01 | 0.00 0.00 | -1.41 -1.41", "O11 | -2.99 2.56 1.33 | 0.00 0.01 0.00 | 0.00 0.00 | -1.41 -1.41", "O12 | -2.51 2.51 -1.36 | -0.04 0.00 -0.01 | 0.00 0.00 | -1.41 -1.41", "Hf1 | -1.01 3.67 -2.35 | 0.05 -0.06 0.06 | 0.00 0.00 | 2.77 2.77", "O13 | 0.20 2.09 -2.89 | 0.01 -0.02 -0.11 | 0.14 0.00 | -1.29 -1.36", "Hf2 | 1.63 4.10 -0.13 | -0.12 -0.05 -0.01 | 0.01 0.00 | 2.76 2.76", "O14 | 0.29 5.43 0.62 | 0.04 0.12 -0.02 | 0.04 0.00 | -1.34 -1.36", "Hf3 | -0.55 1.43 -4.90 | 0.01 0.01 -0.01 | 0.01 0.00 | 2.77 2.77", "O15 | 2.65 5.11 1.51 | -0.01 -0.01 0.01 | 0.00 0.00 | -1.41 -1.41", "O16 | 3.10 5.18 -1.11 | -0.03 -0.02 0.00 | 0.00 0.00 | -1.40 -1.41"]}, "curves_in_HSE06": {"columns": "x | Q in u½Å | the cell's energy in eV above its own minimum, of Ti_Hf–Y_Hf(+1) | of Ti_Hf–Y_Hf(0). Brackets mark a point that the curve leaves out, as one charge's electrons are changing their state there or before it, and a dash one that wasn't obtained.", "points": ["-1.71 | -5.27 | 2.601 | –", "-1.26 | -3.89 | 1.403 | –", "-0.84 | -2.58 | 0.608 | –", "-0.43 | -1.34 | 0.160 | (1.445)", "0.00 | 0.00 | 0.000 | 0.997", "0.25 | 0.77 | 0.048 | 0.565", "0.50 | 1.54 | 0.174 | 0.252", "0.75 | 2.32 | (0.307) | 0.063", "1.37 | 4.24 | (0.448) | 0.142", "1.76 | 5.44 | (0.879) | 0.603", "2.16 | 6.67 | (1.646) | 1.402", "2.58 | 7.96 | (2.809) | 2.601"]}, "host_crystal": {"primitive_cell_Å": ["5.1136 0.0000 -0.0068", "0.0000 5.1816 0.0000", "-0.8647 0.0000 5.2237"], "supercell_matrix": [[-1, 2, -1], [1, 2, 1], [2, -1, -1]], "nearest_image_Å": 12.4, "means_over_directions_in_r²SCAN": {"optical_permittivity": 4.55, "static_permittivity": 17.6, "mean_longitudinal_optical_phonon_meV": 83}, "masses_of_one_band_and_valley_in_HSE06": {"electron": {"density_of_states": 1.6, "harmonic_mean": 1.3}, "hole": {"density_of_states": 3.1, "harmonic_mean": 2.7}}}, "notes_on_the_results": {"notes_with_values_in_HSE06_unless_they_name_another_method": ["The search for starts, in HSE06 or r²SCAN, met a state well under its own lowest Ti_Hf–Y_Hf(+1), at this charge or another, in which the host had rearranged further or another defect had formed. That state wasn't taken as a start.", "The search for starts, in HSE06 or r²SCAN, met a state a little under its own lowest Ti_Hf–Y_Hf(0), at this charge or another, in which the host had rearranged further or another defect had formed. That state wasn't taken as a start.", "In r²SCAN a carrier spread over the cell on relaxing, so there are no values.", "With no defect, this host traps two holes in HSE06 as an O–O bond, and this level is little deeper than that, if at all. "]}, "run_times": ["HSE06 relaxation and search for lower electronic states in our DFT code, 3 runs (144 atoms): 41 to 63 s each on one H100.", "HSE06 in our DFT code: both charges' relaxations, the points of both curves, and the searches for lower electronic states (144 atoms): 297 s on one H100.", "HSE06 relaxation of the perfect supercell, and band edges in the primitive cell, in our DFT code (144 atoms): 19 s on one H200.", "HSE06 electron–phonon couplings with the band edges in our DFT code (144 atoms): 122 s on one H100.", "DD-r²SCAN in our DFT code: both charges' relaxations, the points of both curves, and the searches for lower electronic states (144 atoms): 414 s on one H100.", "DD-r²SCAN relaxation of the perfect supercell, and band edges in the primitive cell, in our DFT code (144 atoms): 17 s on one H200.", "HISS in our DFT code: both charges' relaxations, the points of both curves, and the searches for lower electronic states (144 atoms): 493 s on one H100.", "HISS relaxation of the perfect supercell, and band edges in the primitive cell, in our DFT code (144 atoms): 49 s on one H200.", "r²SCAN in our DFT code: both charges' relaxations, the points of both curves, and the searches for lower electronic states (144 atoms): 1,546 s on 32 vCPUs (Intel Xeon 6975P-C).", "r²SCAN relaxation of the perfect supercell, and band edges in the primitive cell, in our DFT code (144 atoms): 20 s on 32 vCPUs (AMD EPYC)."]}